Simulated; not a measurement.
{"formula": "Na4Rh3IrS8", "space_group": "R-3m", "property": "Mössbauer parameters", "of": {"nucleus": "193Ir"}, "method": {"name": "r²SCAN", "program": "dft", "known_error": "These runs use's own PAW data, which differ from the ground state's."}, "notes": ["Spin–orbit coupling is left out, which can move the gradients at and beside Ir. In our tests it moved some heavy elements' by next to nothing, and Bi's in Bi₂Se₃ by over half."], "structure": {"cell": {"a": 7.237, "c": 18.708}, "sites": [["Na", "3a", 0, 0, 0], ["Na", "9e", 0.5, 0, 0], ["Rh", "9d", 0.5, 0, 0.5], ["Ir", "3b", 0, 0, 0.5], ["S", "6c", 0, 0, 0.2306], ["S", "18h", 0.1665, 0.8335, 0.5633]], "relaxed_in": "r²SCAN", "starting_structure": "a calculated one from the Alexandria database"}, "values": {"sites": {"Ir": {"isomer_shift_mm_per_s": -0.84, "quadrupole_splitting_mm_per_s": 1.48, "Vzz_1e21_V_per_m2": 9.57, "asymmetry": 0, "Vzz_axis": "along c"}}}, "ground_state": {"method": "r²SCAN", "program": "dft", "energy_above_hull_meV_per_atom": 11, "magnetic_order": "none"}, "notes_on_the_results": {"notes": ["The parameters are for atoms at rest. Velocities are for the γ ray of 73 keV. The splitting has the sign of eQVzz, for the ground level's tabulated quadrupole moment Q of +751 mb (Stone, IAEA, INDC(NDS)-0833, 2021).", "By Löwdin's projections in the DFT code, Ir's d orbitals hold 7.84 electrons, and dxy + dx²−y² − (dxz + dyz)/2 − dz² is −0.09, with z along the axis of Vzz. These counts move charge from anions to cations, so they compare only between sites with like neighbours, and to about 0.03 electron. A positive imbalance makes Vzz more positive, but uneven p orbitals, which aren't counted, often outweigh it.", "The isomer shift is against Ir metal, from the density at the nucleus by a straight line that is fitted to the measured shifts of 7 sites. So few sites make the known error itself unsure, and five of them are complex ions, which we calculated in salts of our own choice.", "The remaining notes are on the crystal's structure and ground state.", "At its size, the gap in r²SCAN is typically 20 to 40% too narrow, by our tests, and can be under half the real one."]}, "run_times": {"this_property": ["r²SCAN single point with electric field gradients (16 atoms, 5×5×5 k-mesh): 16 s on 4 vCPUs (Intel Xeon).", "r²SCAN single point (16 atoms, 5×5×5 k-mesh): 28 s on 4 vCPUs (Intel Xeon).", "Together these used 2.9 vCPU-minutes."]}}